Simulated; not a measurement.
{"formula": "Sr4RhSn", "space_group": "C2/c", "property": "relaxed structure and formation energy", "method": {"name": "r²SCAN", "program": "dft", "known_error": "On alloys and other crystals with few anions or none in our tests, it missed measured formation enthalpies by 0.05 eV per atom and volumes by 1.5% on average. Its competing phases and elements may have used any of our builds. Put on one zero, their energies agreed within 0.13 meV per atom in nine of ten, but about one magnetic run in fifty ended in another state."}, "notes": ["In our tests the cohesive energies of 22 transition metals missed by 0.4 eV per atom on average, and a compound carries its elements' errors in proportion.", "The states at the Fermi level are averaged over about 0.1 eV.", "A label such as Sr1 counts that element's sites, in the structure's order.", "The formation energy is relative to fcc Sr (ferromagnetic in r²SCAN, unlike the real metal; the moments lower that metal by about 8 meV per Sr atom), fcc Rh and grey Sn.", "Our list of phases has no other structure of this formula, so none was compared.", "r²SCAN puts grey tin, the reference for Sn, about 0.1 eV per atom too far below white tin, the metal (against the real difference in Mehl et al., arXiv:2010.07168). So a metal's formation energy can be about 0.1 eV too high for each Sn atom, as our fit to measured intermetallics also finds, with a wide scatter. That changes its energy above the hull only where elemental Sn is a competing phase."], "structure": {"cell": {"a": 9.891, "b": 14.68, "c": 6.846, "beta": 119.45}, "sites": [["Sr", "8f", 0.1165, 0.1697, 0.0791], ["Sr", "8f", 0.2138, 0.4384, 0.3027], ["Rh", "4e", 0, 0.001, 0.25], ["Sn", "4e", 0, 0.6348, 0.25]], "relaxed_in": "r²SCAN", "before_relaxation": {"source": "a calculated one from the Alexandria database", "space_group": "C2/c", "cell": {"a": 9.884, "b": 14.736, "c": 6.804, "beta": 118}, "sites": [["Sr", "8f", 0.1156, 0.1685, 0.0748], ["Sr", "8f", 0.2136, 0.4373, 0.3065], ["Rh", "4e", 0, 0.0013, 0.25], ["Sn", "4e", 0, 0.6358, 0.25]]}}, "values": {"formation_energy_eV_per_atom": -0.429, "energy_above_hull_meV_per_atom": 50, "cohesive_energy_eV_per_atom": 3.08, "band_gap_eV": 0.0, "states_at_fermi_level_per_eV_per_atom": 0.32, "unenhanced_sommerfeld_coefficient_mJ_per_K2_per_mol_of_atoms": 0.76, "density_g_per_cm3": 4.39, "volume_Å3_per_atom": 36.07, "magnetic_order": "antiferromagnetic", "kind_of_order_is_decided_in_this_method": false, "net_moment_μB_per_formula_unit": 0.0, "dimensions_of_bonding": 3, "is_polar": false, "nearest_neighbours_Å": {"Sr–Rh": 3.11, "Sr–Sn": 3.41}, "neighbours": {"Sr1": "2 Rh at 3.18 and 3.19 Å, 2 Sn at 3.41 and 3.48 Å and 8 Sr at 3.70 to 4.17 Å", "Sr2": "2 Rh at 3.11 and 3.16 Å, 2 Sn at 3.47 and 3.49 Å and 8 Sr at 3.70 to 4.17 Å", "Rh": "8 Sr at 3.11 to 3.19 Å and 2 Rh at 3.42 Å", "Sn": "8 Sr at 3.41 to 3.49 Å"}, "lowest_mixture_of_other_formulas": [{"formula": "Sr2Sn", "space_group": "Pnma", "share_of_atoms": 0.5, "formation_energy_eV_per_atom": -0.753, "structure_is_from": "the Materials Project"}, {"formula": "Sr5Rh2", "space_group": "C2/c", "share_of_atoms": 0.438, "formation_energy_eV_per_atom": null, "structure_is_from": "Alexandria"}, {"formula": "SrRh2", "space_group": "Fd-3m", "share_of_atoms": 0.062, "formation_energy_eV_per_atom": -0.278, "structure_is_from": "the Materials Project"}], "energy_above_that_mixture_meV_per_atom": 50}, "notes_on_the_results": {"notes": ["DFT reaches this structure both by itself and after a learned potential has taken the relaxation's first steps. No distortion of lower symmetry was looked for, except any that an order of spins or orbitals brings, so the crystal may be unstable against one.", "The hull is built from a list of measured and predicted phases of these elements, in the same method. Most of those were relaxed by a learned potential and then loosely by DFT, which in a few left the potential's cell as it was. Unlike the crystal, the competing phases and elements weren't searched for opposed orders of spins that no one atom holds, which could lower some of them.", "Another order may be lowest once the structure distorts, so the kind of order isn't decided.", "Each spin is spread over several atoms or lies between them. The spin density's absolute value adds up to 0.80 μB per formula unit, and the moments within atomic spheres, without their signs, to 0.11. The state that counts as parallel spins has a net moment of 0.55 μB per formula unit. DFT often gives a metal weak moments that the real one lacks, so this one's may not be real.", "Its bands and formation energy have no values with spin–orbit coupling, since the run with it ended with other moments than the run without, which may or may not be the coupling's doing. Those runs have no gap, with the coupling or without it.", "In a separate calculation, with parallel spins, its atoms moved to a distorted structure that may lie as low as this state or lower, so the crystal may distort."]}, "run_times": {"relaxation_and_ground_state": ["The learned potential PET-MAD, first guess at the structure, which DFT may not use (12 atoms): 19 s on 4 vCPUs (AMD EPYC).", "r²SCAN single point, 3 runs (12 atoms): from 16 s (80 k-points, light settings) to 26 s (24 k-points, spin-polarised) on 4 vCPUs (AMD EPYC), summing to 67 s.", "r²SCAN single point, 8 runs (spin-polarised, light settings): from 12 s (12 atoms, 80 k-points) to 69 s (24 atoms, 48 k-points) on 16 vCPUs, summing to 4.8 min.", "r²SCAN relaxation, 6 runs (12 atoms): from 19 s (90 k-points, 5 steps) to 67 s (96 k-points, spin-polarised, 7 steps) on 16 vCPUs (AMD EPYC), summing to 3.5 min.", "r²SCAN single point, 19 runs (spin-polarised): from 33 s (12 atoms, 40 k-points, light settings) to 11 min (24 atoms, 120 k-points) on 4 vCPUs (Intel Xeon), summing to 57 min.", "r²SCAN single point, 6 runs (24 atoms, spin-polarised): from 2.1 min to 7.0 min (both of those: 120 k-points) on 16 vCPUs (Intel Xeon), summing to 26 min.", "r²SCAN relaxation (24 atoms, 120 k-points, spin-polarised, 3 steps): 2.2 min on 16 vCPUs (Intel Xeon).", "r²SCAN single point with band energies (24 atoms, 120 k-points, bands at 108 k-points, spin-polarised): 4.8 min on 16 vCPUs (Intel Xeon).", "r²SCAN single point with density of states (24 atoms, 20 k-points, 160-point k-mesh for the density of states, spin-polarised): 4.5 min on 4 vCPUs (Intel Xeon).", "r²SCAN+SOC single point with density of states (24 atoms, 20 k-points, 160-point k-mesh for the density of states): 57 min on 16 vCPUs (Intel Xeon).", "Together these used 31 vCPU-hours."]}}